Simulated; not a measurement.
{"material": "TiAl₃ on Ga₂AsSb(110)", "family": "metallic compounds on III–V and II–VI semiconductors", "design": {"semiconductor": "Ga2AsSb", "face": "(110)", "contact": "TiAl3"}, "name": "TiAl₃ on Ga₂AsSb(110)", "semiconductor": "Ga2AsSb", "semiconductor_face": "(110)", "contact": "TiAl3", "contact_structure": "D0₂₂", "contact_space_group": "I4/mmm", "spin": "none, so any magnetic order is left out", "terminating_element": null, "segregated_element": null, "method": "Periodic cells of alternating semiconductor and contact, each with two interfaces and its own orientation of the contact, which takes the strain. The learned potential PET-MAD chose each cell's endings and arrangement. Our DFT code then relaxed all but the semiconductor's middle in r²SCAN (PAW, 480 eV). A barrier joins r²SCAN's Fermi level to the bulk's HSE06 band edges through the electrostatic potential in that middle, with spin–orbit coupling in the valence edge. It and the interface energy are means of the cell's two interfaces. The interface energy is against the bulk semiconductor and the strained contact, whose strain energy is the learned potential's, at the chemical potentials given, which are in the middle of any range that is left free, and against the pure element for any added atoms. That with no reservoir has each cell at the potentials that favour it least, of those that the two crystals allow with the difference between the two mixed elements held as given. A relaxation has settled once its forces are under 0.12 eV/Å and the next step promises under 0.03 eV, or once they are under 0.35 eV/Å and two steps have gained under 0.03 eV.", "check_against_measurements": {"summary": "This method failed its comparison with measurements on such contacts. Against 47 published barriers of cleanly laid contacts on III–V crystals, nearly all pure metals and two on an antimony-covered face, it was 0.30 eV off (root mean square), and 0.19 eV too low on average. The difference between two contacts on one crystal was 0.22 eV off, which is worse than the 0.17 eV of predicting none, though the difference between two semiconductors under one metal did beat that. These compounds, the ordered alloys and interface energies are unchecked. So these values are this method's, and aren't known to be a real contact's.", "properties": {}}, "notes": ["arsenic's chemical potential is against its layers as r²SCAN relaxed them, which lie much further apart than in grey arsenic", "every interface is clean and at 0 K; the search lets the outer 3 to 4 Å of each crystal mix, which for a reactive metal can take up most or all of the contact, as that may be only 11 Å thick", "the search is short and can miss the lowest arrangement, and the barriers have no image lowering or band bending", "the k-mesh is shifted to leave out the zone's centre, so states at a band's very edge aren't sampled; a negative barrier means that the Fermi level lies in the band, and its size is rough", "VASP supplied the band edges' small steps from the k-mesh to the true extrema, and the spin–orbit shift", "the two mixed elements' chemical potentials differ as the energies of formation of GaAs and GaSb do, or as nearly as the contact allows", "Ga₂AsSb is an ordered crystal, which stands for the alloy with equal parts", "a parent compound's calculated gap is 0.2 to 0.4 eV too narrow, so this crystal's is probably narrower than the real alloy's"], "caution": "Some of these results are doubtful; see the notes after them.", "electron_barrier_eV": 0.09, "hole_barrier_eV": 0.32, "hse06_band_gap_eV": 0.41, "interface_energy_J_per_m2": 1.11, "interface_energy_with_no_reservoir_J_per_m2": 1.33, "values_are": "means over the cells", "cells_without_a_result": 0, "barrier_standard_error_eV": 0.12, "barrier_standard_error_is": "from these cells' scatter", "chemical_potentials_against_the_elements_eV": {"Ga": -0.2, "As": -0.63, "Sb": -0.2, "Ti": -0.87, "Al": -0.29}, "cells": [{"contact_face": "(100)", "contact_strains_percent": [2.9, -2.5], "area_angstrom2": 98.6, "formula": "Al61As23Ga47Sb24Ti21", "electron_barrier_eV": 0.21, "hole_barrier_eV": 0.2, "interface_energy_J_per_m2": 1.2, "rough_electron_barriers_at_the_semiconductors_upper_and_lower_faces_from_the_field_in_its_middle_eV": [0.35, 0.07], "k_mesh": [4, 2, 1], "largest_force_eV_per_angstrom": 0.06, "relaxation_settled": true, "thickest_mixed_layer_angstrom": 0.3, "contact_atoms": 82, "contact_atoms_over_3.6_angstrom_from_the_semiconductors": 52, "structure_from_the_learned_potential": {"lattice_angstrom": [[8.351, 0.0, 0.0], [0.0, 11.811, 0.0], [-2.698, -2.915, 37.877]], "species": ["Ti", "Al", "Ti", "Ti", "Al", "Al", "Al", "Al", "Al", "Al", "Al", "Al", "Al", "Al", "Al", "Al", "Ti", "Al", "Ti", "Al", "Ti", "Al", "Al", "Al", "Ga", "Ga", "Sb", "Ga", "Sb", "Sb", "Ga", "Sb", "As", "As", "As", "As", "Ga", "Ga", "Ga", "Ga", "Ga", "Ga", "Ga", "Ga", "Sb", "Sb", "Sb", "Sb", "As", "Ga", "As", "Ga", "As", "Ga", "As", "Ga", "Ga", "Sb", "Ga", "Sb", "Ga", "Sb", "Ga", "Sb", "As", "Ga", "As", "Ga", "As", "Ga", "As", "Ga", "Ga", "Sb", "Ga", "Sb", "Ga", "Sb", "Ga", "Sb", "As", "Ga", "As", "Ga", "As", "Ga", "As", "Ga", "Ga", "Sb", "Ga", "Sb", "Ga", "Sb", "Ga", "Sb", "As", "As", "As", "As", "Ga", "Ga", "Ga", "Ga", "Ga", "Ga", "Ga", "Ga", "Sb", "Sb", "Sb", "Sb", "Ga", "As", "As", "As", "Ti", "Al", "Al", "Ti", "Al", "Ti", "Al", "Al", "Ga", "Al", "Ga", "Al", "Ti", "Al", "Al", "Al", "Al", "Al", "Al", "Al", "Ti", "Al", "Ti", "Al", "Al", "Al", "Al", "Al", "Al", "Al", "Ti", "Ti", "Ti", "Al", "Al", "Al", "Al", "Al", "Al", "Al", "Al", "Al", "Ti", "Ti", "Ti", "Al", "Al", "Al", "Al", "Al", "Al", "Al", "Al", "Al", "Ti", "Ti", "Ti", "Al", "Al", "Al"], "cartesian_positions_angstrom": [[4.976, 7.431, -15.705], [0.825, 7.45, -15.683], [4.968, 3.483, -15.676], [4.968, 11.365, -15.672], [2.891, 5.442, -15.678], [2.903, 9.421, -15.688], [0.788, 11.358, -15.651], [7.066, 5.452, -15.66], [7.043, 9.374, -15.67], [2.857, 1.521, -15.632], [7.04, 1.53, -15.623], [0.792, 3.466, -15.59], [2.96, 7.457, -13.943], [7.088, 7.423, -13.859], [4.944, 5.405, -13.808], [7.024, 11.278, -13.83], [0.85, 5.521, -13.776], [2.895, 11.3, -13.779], [0.824, 9.403, -13.75], [4.939, 1.591, -13.773], [0.72, 1.455, -13.701], [2.894, 3.519, -13.716], [7.087, 3.543, -13.682], [4.994, 9.382, -13.624], [0.508, 11.176, -11.731], [4.589, 11.324, -11.609], [2.619, 1.625, -11.66], [7.765, 5.656, -11.587], [6.754, 1.487, -11.651], [1.619, 7.511, -11.609], [3.84, 5.759, -11.534], [5.855, 7.645, -11.408], [8.309, 4.458, -9.419], [4.159, 4.457, -9.415], [0.084, 10.41, -9.358], [4.212, 10.35, -9.31], [6.275, 3.05, -9.458], [2.088, 3.091, -9.459], [2.108, 8.966, -9.347], [6.338, 9.065, -9.284], [0.005, 5.772, -7.305], [4.204, 5.794, -7.306], [4.14, 11.735, -7.273], [8.352, 11.753, -7.276], [6.233, 1.484, -7.342], [2.07, 1.522, -7.345], [2.103, 7.341, -7.306], [6.298, 7.371, -7.298], [0.0, 10.334, -5.22], [6.264, 8.96, -5.22], [0.0, 4.429, -5.22], [6.264, 3.055, -5.22], [4.176, 10.334, -5.22], [2.088, 8.96, -5.22], [4.176, 4.429, -5.22], [2.088, 3.055, -5.22], [0.0, 11.708, -3.132], [6.264, 7.381, -3.132], [0.0, 5.803, -3.132], [6.264, 1.476, -3.132], [4.176, 11.708, -3.132], [2.088, 7.381, -3.132], [4.176, 5.803, -3.132], [2.088, 1.476, -3.132], [0.0, 10.334, -1.044], [6.264, 8.96, -1.044], [0.0, 4.429, -1.044], [6.264, 3.055, -1.044], [4.176, 10.334, -1.044], [2.088, 8.96, -1.044], [4.176, 4.429, -1.044], [2.088, 3.055, -1.044], [0.0, 11.708, 1.044], [6.264, 7.381, 1.044], [0.0, 5.803, 1.044], [6.264, 1.476, 1.044], [4.176, 11.708, 1.044], [2.088, 7.381, 1.044], [4.176, 5.803, 1.044], [2.088, 1.476, 1.044], [0.0, 10.334, 3.132], [6.264, 8.96, 3.132], [0.0, 4.429, 3.132], [6.264, 3.055, 3.132], [4.176, 10.334, 3.132], [2.088, 8.96, 3.132], [4.176, 4.429, 3.132], [2.088, 3.055, 3.132], [0.0, 11.708, 5.22], [6.264, 7.381, 5.22], [0.0, 5.803, 5.22], [6.264, 1.476, 5.22], [4.176, 11.708, 5.22], [2.088, 7.381, 5.22], [4.176, 5.803, 5.22], [2.088, 1.476, 5.22], [4.2, 4.386, 7.153], [0.005, 4.358, 7.169], [4.132, 10.31, 7.255], [0.023, 10.319, 7.277], [2.118, 3.051, 7.36], [6.27, 3.006, 7.353], [6.244, 8.96, 7.423], [2.09, 8.852, 7.48], [8.287, 5.89, 9.028], [4.289, 5.764, 9.16], [4.108, 11.842, 9.155], [0.112, 11.89, 9.167], [6.271, 7.475, 9.631], [6.231, 1.521, 9.604], [2.125, 1.726, 9.682], [2.124, 7.162, 9.737], [4.987, 3.847, 10.554], [7.401, 4.607, 10.931], [4.332, 10.404, 11.138], [0.148, 10.455, 11.155], [6.453, 2.612, 12.549], [2.394, 6.646, 12.579], [2.264, 2.402, 12.571], [6.445, 6.469, 12.586], [2.264, 10.422, 12.625], [6.422, 10.387, 12.695], [0.205, 8.423, 12.731], [4.339, 0.547, 12.763], [0.155, 0.567, 12.829], [4.306, 4.5, 12.848], [4.372, 8.442, 12.853], [0.347, 4.518, 12.86], [2.287, 4.499, 14.56], [6.422, 0.57, 14.568], [0.188, 6.484, 14.588], [6.465, 4.514, 14.588], [4.366, 2.54, 14.598], [6.484, 8.452, 14.594], [0.173, 2.546, 14.601], [4.372, 6.461, 14.628], [2.265, 8.464, 14.633], [0.179, 10.407, 14.645], [2.268, 0.565, 14.647], [4.348, 10.429, 14.66], [0.184, 8.444, 16.519], [0.178, 0.574, 16.513], [0.192, 4.515, 16.498], [4.358, 8.448, 16.517], [4.358, 0.58, 16.525], [4.365, 4.499, 16.503], [6.444, 10.419, 16.534], [6.452, 2.527, 16.504], [6.448, 6.486, 16.512], [2.27, 10.418, 16.528], [2.277, 2.546, 16.507], [2.275, 6.473, 16.502], [4.366, 10.417, 18.42], [4.374, 2.538, 18.416], [4.368, 6.479, 18.409], [0.168, 10.418, 18.418], [0.173, 2.54, 18.412], [0.174, 6.48, 18.412], [2.272, 0.575, 18.419], [2.275, 4.511, 18.415], [2.27, 8.446, 18.411], [6.453, 0.574, 18.427], [6.455, 4.505, 18.414], [6.448, 8.454, 18.419], [0.181, 0.562, 20.317], [0.195, 4.509, 20.306], [0.183, 8.465, 20.312], [4.36, 0.567, 20.324], [4.364, 4.503, 20.307], [4.351, 8.458, 20.323], [6.453, 2.527, 20.331], [6.447, 6.489, 20.299], [6.437, 10.419, 20.33], [2.284, 2.536, 20.306], [2.282, 6.489, 20.304], [2.27, 10.415, 20.324]]}, "structure_relaxed_in_r2scan": {"lattice_angstrom": [[8.351, 0.0, 0.0], [0.0, 11.811, 0.0], [-2.681, -2.891, 37.86]], "species": ["Ti", "Al", "Ti", "Ti", "Al", "Al", "Al", "Al", "Al", "Al", "Al", "Al", "Al", "Al", "Al", "Al", "Ti", "Al", "Ti", "Al", "Ti", "Al", "Al", "Al", "Ga", "Ga", "Sb", "Ga", "Sb", "Sb", "Ga", "Sb", "As", "As", "As", "As", "Ga", "Ga", "Ga", "Ga", "Ga", "Ga", "Ga", "Ga", "Sb", "Sb", "Sb", "Sb", "As", "Ga", "As", "Ga", "As", "Ga", "As", "Ga", "Ga", "Sb", "Ga", "Sb", "Ga", "Sb", "Ga", "Sb", "As", "Ga", "As", "Ga", "As", "Ga", "As", "Ga", "Ga", "Sb", "Ga", "Sb", "Ga", "Sb", "Ga", "Sb", "As", "Ga", "As", "Ga", "As", "Ga", "As", "Ga", "Ga", "Sb", "Ga", "Sb", "Ga", "Sb", "Ga", "Sb", "As", "As", "As", "As", "Ga", "Ga", "Ga", "Ga", "Ga", "Ga", "Ga", "Ga", "Sb", "Sb", "Sb", "Sb", "Ga", "As", "As", "As", "Ti", "Al", "Al", "Ti", "Al", "Ti", "Al", "Al", "Ga", "Al", "Ga", "Al", "Ti", "Al", "Al", "Al", "Al", "Al", "Al", "Al", "Ti", "Al", "Ti", "Al", "Al", "Al", "Al", "Al", "Al", "Al", "Ti", "Ti", "Ti", "Al", "Al", "Al", "Al", "Al", "Al", "Al", "Al", "Al", "Ti", "Ti", "Ti", "Al", "Al", "Al", "Al", "Al", "Al", "Al", "Al", "Al", "Ti", "Ti", "Ti", "Al", "Al", "Al"], "cartesian_positions_angstrom": [[4.963, 7.415, -15.704], [0.825, 7.434, -15.686], [4.954, 3.451, -15.686], [4.948, 11.36, -15.669], [2.866, 5.416, -15.691], [2.873, 9.411, -15.678], [0.757, 11.337, -15.663], [7.049, 5.43, -15.668], [7.036, 9.361, -15.683], [2.836, 1.491, -15.641], [7.03, 1.514, -15.639], [0.771, 3.437, -15.584], [2.947, 7.44, -13.95], [7.071, 7.408, -13.902], [4.896, 5.384, -13.841], [7.004, 11.254, -13.839], [0.843, 5.512, -13.774], [2.851, 11.295, -13.784], [0.795, 9.371, -13.754], [4.942, 1.562, -13.768], [0.69, 1.428, -13.698], [2.886, 3.468, -13.783], [7.055, 3.522, -13.722], [5.004, 9.362, -13.681], [0.487, 11.171, -11.75], [4.616, 11.263, -11.67], [2.605, 1.67, -11.7], [7.831, 5.64, -11.551], [6.773, 1.491, -11.673], [1.632, 7.549, -11.609], [3.902, 5.819, -11.552], [5.95, 7.68, -11.426], [8.292, 4.442, -9.396], [4.152, 4.485, -9.432], [0.114, 10.423, -9.356], [4.216, 10.364, -9.311], [6.247, 3.042, -9.469], [2.089, 3.104, -9.464], [2.13, 8.976, -9.315], [6.364, 9.096, -9.288], [-0.008, 5.778, -7.294], [4.204, 5.795, -7.303], [4.143, 11.729, -7.267], [8.366, 11.765, -7.271], [6.232, 1.486, -7.344], [2.085, 1.532, -7.349], [2.098, 7.334, -7.298], [6.289, 7.387, -7.31], [0.0, 10.334, -5.22], [6.264, 8.96, -5.22], [0.0, 4.429, -5.22], [6.264, 3.055, -5.22], [4.176, 10.334, -5.22], [2.088, 8.96, -5.22], [4.176, 4.429, -5.22], [2.088, 3.055, -5.22], [0.0, 11.708, -3.132], [6.264, 7.381, -3.132], [0.0, 5.803, -3.132], [6.264, 1.476, -3.132], [4.176, 11.708, -3.132], [2.088, 7.381, -3.132], [4.176, 5.803, -3.132], [2.088, 1.476, -3.132], [0.0, 10.334, -1.044], [6.264, 8.96, -1.044], [0.0, 4.429, -1.044], [6.264, 3.055, -1.044], [4.176, 10.334, -1.044], [2.088, 8.96, -1.044], [4.176, 4.429, -1.044], [2.088, 3.055, -1.044], [0.0, 11.708, 1.044], [6.264, 7.381, 1.044], [0.0, 5.803, 1.044], [6.264, 1.476, 1.044], [4.176, 11.708, 1.044], [2.088, 7.381, 1.044], [4.176, 5.803, 1.044], [2.088, 1.476, 1.044], [0.0, 10.334, 3.132], [6.264, 8.96, 3.132], [0.0, 4.429, 3.132], [6.264, 3.055, 3.132], [4.176, 10.334, 3.132], [2.088, 8.96, 3.132], [4.176, 4.429, 3.132], [2.088, 3.055, 3.132], [0.0, 11.708, 5.22], [6.264, 7.381, 5.22], [0.0, 5.803, 5.22], [6.264, 1.476, 5.22], [4.176, 11.708, 5.22], [2.088, 7.381, 5.22], [4.176, 5.803, 5.22], [2.088, 1.476, 5.22], [4.213, 4.378, 7.141], [0.015, 4.355, 7.162], [4.127, 10.304, 7.257], [0.022, 10.316, 7.281], [2.128, 3.047, 7.355], [6.28, 3.009, 7.343], [6.24, 8.96, 7.435], [2.09, 8.842, 7.491], [8.288, 5.905, 9.018], [4.296, 5.719, 9.172], [4.118, 11.86, 9.141], [0.117, 11.899, 9.174], [6.263, 7.45, 9.649], [6.234, 1.544, 9.58], [2.139, 1.736, 9.699], [2.143, 7.143, 9.721], [4.987, 3.822, 10.595], [7.436, 4.569, 10.92], [4.323, 10.421, 11.162], [0.168, 10.426, 11.181], [6.454, 2.596, 12.566], [2.373, 6.639, 12.595], [2.259, 2.436, 12.573], [6.445, 6.457, 12.561], [2.269, 10.429, 12.644], [6.426, 10.458, 12.671], [0.214, 8.435, 12.76], [4.331, 0.569, 12.78], [0.16, 0.588, 12.827], [4.304, 4.509, 12.881], [4.381, 8.411, 12.818], [0.298, 4.527, 12.897], [2.282, 4.51, 14.563], [6.422, 0.575, 14.58], [0.184, 6.498, 14.603], [6.463, 4.51, 14.594], [4.358, 2.539, 14.635], [6.474, 8.467, 14.559], [0.169, 2.544, 14.63], [4.363, 6.475, 14.638], [2.268, 8.479, 14.639], [0.184, 10.42, 14.659], [2.266, 0.569, 14.648], [4.342, 10.422, 14.666], [0.183, 8.454, 16.514], [0.176, 0.575, 16.525], [0.183, 4.521, 16.503], [4.362, 8.448, 16.513], [4.357, 0.58, 16.526], [4.367, 4.507, 16.508], [6.442, 10.421, 16.531], [6.448, 2.519, 16.522], [6.446, 6.498, 16.504], [2.266, 10.422, 16.526], [2.268, 2.555, 16.499], [2.265, 6.476, 16.491], [4.36, 10.419, 18.413], [4.367, 2.542, 18.41], [4.361, 6.478, 18.4], [0.171, 10.42, 18.415], [0.177, 2.542, 18.408], [0.179, 6.478, 18.398], [2.269, 0.588, 18.4], [2.272, 4.516, 18.413], [2.269, 8.442, 18.41], [6.446, 0.571, 18.422], [6.452, 4.509, 18.4], [6.44, 8.454, 18.404], [0.178, 0.56, 20.304], [0.19, 4.52, 20.29], [0.18, 8.466, 20.297], [4.359, 0.568, 20.306], [4.369, 4.51, 20.294], [4.354, 8.462, 20.304], [6.453, 2.531, 20.317], [6.448, 6.489, 20.273], [6.434, 10.416, 20.303], [2.277, 2.538, 20.3], [2.275, 6.487, 20.302], [2.268, 10.425, 20.304]]}}, {"contact_face": "(101)", "contact_strains_percent": [-1.8, -6.7], "area_angstrom2": 98.6, "formula": "Al60As28Ga49Sb24Ti25", "electron_barrier_eV": -0.03, "hole_barrier_eV": 0.44, "interface_energy_J_per_m2": 1.01, "k_mesh": [4, 2, 1], "largest_force_eV_per_angstrom": 0.073, "relaxation_settled": true, "thickest_mixed_layer_angstrom": 1.8, "contact_atoms": 85, "contact_atoms_over_3.6_angstrom_from_the_semiconductors": 48, "structure_from_the_learned_potential": {"lattice_angstrom": [[4.176, 5.905, 0.0], [-12.527, 5.905, 0.0], [2.444, -3.966, 38.72]], "species": ["Al", "Al", "Al", "Al", "Al", "Al", "Al", "Al", "Al", "Al", "Al", "Al", "Al", "Al", "Al", "Al", "Al", "Al", "Ti", "Ti", "Ti", "Ti", "Ti", "Ti", "As", "As", "As", "As", "Ga", "Sb", "Ga", "Sb", "Ga", "Sb", "Sb", "Ga", "Ga", "Ga", "As", "As", "As", "As", "Ga", "Ga", "Ga", "Ga", "Ga", "Ga", "Ga", "Sb", "Sb", "Sb", "Sb", "As", "Ga", "As", "Ga", "As", "Ga", "As", "Ga", "Ga", "Sb", "Ga", "Sb", "Ga", "Sb", "Ga", "Sb", "As", "Ga", "As", "Ga", "As", "Ga", "As", "Ga", "Ga", "Sb", "Ga", "Sb", "Ga", "Sb", "Ga", "Sb", "As", "Ga", "As", "Ga", "As", "Ga", "As", "Ga", "Ga", "Sb", "Ga", "Sb", "Ga", "Sb", "Ga", "Sb", "As", "As", "As", "As", "Ga", "Ga", "Ga", "Ga", "Ga", "Ga", "Ga", "Ga", "Sb", "Sb", "Sb", "Sb", "As", "As", "Al", "As", "As", "Ga", "Ti", "Ga", "Al", "Al", "Al", "Al", "Al", "Ga", "Ga", "Ti", "Ti", "Ti", "Ti", "Ti", "Ti", "Al", "Al", "Al", "Al", "Al", "Al", "Al", "Al", "Al", "Al", "Al", "Al", "Al", "Al", "Al", "Al", "Al", "Al", "Ti", "Ti", "Ti", "Ti", "Ti", "Ti", "Al", "Al", "Al", "Al", "Al", "Al", "Al", "Al", "Al", "Al", "Al", "Al", "Al", "Al", "Al", "Al", "Al", "Al", "Ti", "Ti", "Ti", "Ti", "Ti", "Ti"], "cartesian_positions_angstrom": [[-8.82, 7.319, -16.799], [-12.286, 6.374, -16.767], [0.971, 5.398, -16.764], [-2.498, 4.391, -16.751], [-5.298, 8.305, -16.771], [-5.964, 3.414, -16.746], [-8.191, 4.647, -15.922], [-7.515, 9.582, -15.889], [-4.619, 5.694, -15.876], [1.596, 2.759, -15.809], [-1.182, 6.728, -15.793], [-1.899, 1.814, -15.732], [-6.917, 7.076, -15.053], [-10.398, 6.115, -14.972], [-0.587, 4.193, -14.962], [2.861, 5.182, -14.95], [-3.367, 8.111, -14.932], [-4.101, 3.196, -14.879], [-6.258, 4.591, -14.079], [-5.66, 9.363, -14.031], [0.656, 6.522, -13.87], [-2.676, 5.606, -13.831], [0.065, 1.591, -13.857], [-9.014, 8.414, -13.836], [-8.457, 5.648, -13.401], [-5.01, 6.777, -13.355], [1.314, 3.962, -13.321], [-7.773, 10.744, -13.308], [-2.138, 3.092, -13.276], [-1.603, 8.108, -12.69], [-0.649, 5.226, -11.853], [-6.737, 8.112, -11.683], [-3.501, 5.134, -11.521], [2.005, 7.141, -11.448], [-10.314, 7.618, -11.429], [-8.19, 11.884, -11.153], [-8.282, 6.022, -10.977], [-1.998, 8.726, -9.806], [-0.14, 4.465, -9.464], [-4.186, 4.326, -9.353], [-8.189, 4.335, -9.272], [-8.343, 10.447, -9.204], [2.017, 3.254, -9.36], [-2.108, 2.955, -9.37], [-6.23, 9.134, -9.317], [-0.078, 5.789, -7.313], [-4.138, 5.81, -7.302], [-8.312, 5.818, -7.269], [-8.333, 11.816, -7.174], [-2.089, 7.425, -7.434], [-10.407, 7.443, -7.342], [-6.232, 7.395, -7.346], [-2.136, 1.434, -7.266], [-8.351, 4.429, -5.22], [-6.264, 8.96, -5.22], [-4.176, 4.429, -5.22], [-6.264, 3.055, -5.22], [-8.351, 10.334, -5.22], [2.088, 3.055, -5.22], [0.0, 4.429, -5.22], [-2.088, 3.055, -5.22], [-8.351, 5.803, -3.132], [-6.264, 7.381, -3.132], [-4.176, 5.803, -3.132], [-2.088, 7.381, -3.132], [-8.351, 11.708, -3.132], [-10.439, 7.381, -3.132], [0.0, 5.803, -3.132], [-2.088, 1.476, -3.132], [-8.351, 4.429, -1.044], [-6.264, 8.96, -1.044], [-4.176, 4.429, -1.044], [-6.264, 3.055, -1.044], [-8.351, 10.334, -1.044], [2.088, 3.055, -1.044], [0.0, 4.429, -1.044], [-2.088, 3.055, -1.044], [-8.351, 5.803, 1.044], [-6.264, 7.381, 1.044], [-4.176, 5.803, 1.044], [-2.088, 7.381, 1.044], [-8.351, 11.708, 1.044], [-10.439, 7.381, 1.044], [0.0, 5.803, 1.044], [-2.088, 1.476, 1.044], [-8.351, 4.429, 3.132], [-6.264, 8.96, 3.132], [-4.176, 4.429, 3.132], [-6.264, 3.055, 3.132], [-8.351, 10.334, 3.132], [2.088, 3.055, 3.132], [0.0, 4.429, 3.132], [-2.088, 3.055, 3.132], [-8.351, 5.803, 5.22], [-6.264, 7.381, 5.22], [-4.176, 5.803, 5.22], [-2.088, 7.381, 5.22], [-8.351, 11.708, 5.22], [-10.439, 7.381, 5.22], [0.0, 5.803, 5.22], [-2.088, 1.476, 5.22], [-8.34, 10.288, 7.234], [-8.351, 4.453, 7.278], [-4.158, 4.355, 7.272], [-0.032, 4.414, 7.303], [-10.446, 8.974, 7.299], [-6.227, 8.946, 7.304], [-2.125, 8.962, 7.342], [-2.097, 2.974, 7.394], [-8.368, 11.675, 9.251], [-8.31, 5.95, 9.25], [-0.163, 5.917, 9.245], [-4.118, 5.642, 9.36], [-10.474, 7.409, 9.384], [-6.118, 7.369, 9.389], [-2.072, 1.476, 9.615], [-2.181, 7.571, 9.636], [-8.257, 10.138, 11.193], [-4.589, 4.079, 11.357], [-6.067, 9.129, 11.367], [-8.334, 4.76, 11.396], [-0.943, 4.9, 11.414], [-10.168, 8.665, 11.704], [0.19, 7.442, 11.885], [-0.738, 2.315, 12.027], [-3.309, 6.431, 12.082], [1.014, 4.776, 12.998], [-9.12, 6.581, 12.999], [-2.676, 3.731, 13.07], [-8.342, 11.638, 13.105], [-2.07, 8.553, 13.119], [-5.574, 7.448, 13.139], [-4.278, 9.847, 13.775], [-4.908, 4.974, 13.822], [-7.702, 8.908, 13.835], [-1.355, 6.008, 13.908], [-11.196, 7.985, 13.962], [2.082, 7.068, 14.01], [-7.147, 6.296, 14.761], [-10.567, 5.345, 14.794], [-4.274, 2.418, 14.815], [-3.595, 7.304, 14.821], [-0.728, 3.479, 14.86], [2.73, 4.411, 14.885], [-6.49, 3.774, 15.686], [-2.97, 4.764, 15.696], [-5.784, 8.655, 15.692], [-9.245, 7.71, 15.707], [0.528, 5.765, 15.751], [-0.179, 0.864, 15.784], [-7.918, 10.046, 16.641], [-8.668, 5.1, 16.615], [1.13, 3.184, 16.659], [-1.678, 7.106, 16.615], [-2.363, 2.213, 16.634], [-5.188, 6.09, 16.599], [-7.333, 7.44, 17.5], [-3.857, 8.431, 17.502], [-10.784, 6.477, 17.52], [-1.05, 4.53, 17.536], [2.445, 5.508, 17.538], [-4.55, 3.53, 17.505], [-6.006, 9.78, 18.403], [-6.718, 4.858, 18.39], [-9.468, 8.811, 18.408], [0.265, 6.855, 18.405], [-0.421, 1.936, 18.415], [-3.238, 5.853, 18.39], [-8.162, 11.146, 19.323], [-8.881, 6.217, 19.314], [0.887, 4.262, 19.32], [-1.931, 8.176, 19.302], [-2.614, 3.268, 19.312], [-5.416, 7.192, 19.298], [-7.58, 8.57, 20.211], [-4.118, 9.542, 20.199], [-11.048, 7.589, 20.216], [-1.316, 5.608, 20.193], [2.179, 6.603, 20.203], [-4.809, 4.616, 20.197], [-6.974, 5.976, 21.12], [-3.512, 6.948, 21.121], [-6.253, 10.899, 21.144], [-0.667, 3.033, 21.121], [-9.717, 9.918, 21.135], [-0.0, 7.932, 21.124]]}, "structure_relaxed_in_r2scan": {"lattice_angstrom": [[4.176, 5.905, 0.0], [-12.527, 5.905, 0.0], [2.414, -3.971, 38.752]], "species": ["Al", "Al", "Al", "Al", "Al", "Al", "Al", "Al", "Al", "Al", "Al", "Al", "Al", "Al", "Al", "Al", "Al", "Al", "Ti", "Ti", "Ti", "Ti", "Ti", "Ti", "As", "As", "As", "As", "Ga", "Sb", "Ga", "Sb", "Ga", "Sb", "Sb", "Ga", "Ga", "Ga", "As", "As", "As", "As", "Ga", "Ga", "Ga", "Ga", "Ga", "Ga", "Ga", "Sb", "Sb", "Sb", "Sb", "As", "Ga", "As", "Ga", "As", "Ga", "As", "Ga", "Ga", "Sb", "Ga", "Sb", "Ga", "Sb", "Ga", "Sb", "As", "Ga", "As", "Ga", "As", "Ga", "As", "Ga", "Ga", "Sb", "Ga", "Sb", "Ga", "Sb", "Ga", "Sb", "As", "Ga", "As", "Ga", "As", "Ga", "As", "Ga", "Ga", "Sb", "Ga", "Sb", "Ga", "Sb", "Ga", "Sb", "As", "As", "As", "As", "Ga", "Ga", "Ga", "Ga", "Ga", "Ga", "Ga", "Ga", "Sb", "Sb", "Sb", "Sb", "As", "As", "Al", "As", "As", "Ga", "Ti", "Ga", "Al", "Al", "Al", "Al", "Al", "Ga", "Ga", "Ti", "Ti", "Ti", "Ti", "Ti", "Ti", "Al", "Al", "Al", "Al", "Al", "Al", "Al", "Al", "Al", "Al", "Al", "Al", "Al", "Al", "Al", "Al", "Al", "Al", "Ti", "Ti", "Ti", "Ti", "Ti", "Ti", "Al", "Al", "Al", "Al", "Al", "Al", "Al", "Al", "Al", "Al", "Al", "Al", "Al", "Al", "Al", "Al", "Al", "Al", "Ti", "Ti", "Ti", "Ti", "Ti", "Ti"], "cartesian_positions_angstrom": [[-8.8, 7.304, -16.797], [-12.269, 6.367, -16.757], [0.985, 5.393, -16.753], [-2.491, 4.383, -16.75], [-5.275, 8.301, -16.758], [-5.944, 3.413, -16.741], [-8.156, 4.619, -15.907], [-7.503, 9.546, -15.872], [-4.591, 5.679, -15.866], [1.628, 2.734, -15.803], [-1.174, 6.706, -15.801], [-1.885, 1.784, -15.722], [-6.898, 7.056, -15.043], [-10.371, 6.083, -14.967], [-0.579, 4.156, -14.961], [2.886, 5.154, -14.928], [-3.32, 8.103, -14.936], [-4.095, 3.156, -14.9], [-6.216, 4.592, -14.05], [-5.617, 9.368, -14.022], [0.653, 6.51, -13.879], [-2.683, 5.612, -13.811], [0.113, 1.592, -13.85], [-9.015, 8.403, -13.791], [-8.439, 5.637, -13.403], [-4.977, 6.818, -13.37], [1.299, 3.954, -13.312], [-7.765, 10.739, -13.292], [-2.146, 3.066, -13.28], [-1.574, 8.105, -12.706], [-0.703, 5.328, -11.834], [-6.875, 8.11, -11.688], [-3.514, 5.128, -11.524], [1.938, 7.141, -11.416], [-10.308, 7.576, -11.395], [-8.248, 11.908, -11.155], [-8.28, 5.975, -10.921], [-1.979, 8.677, -9.839], [-0.146, 4.491, -9.452], [-4.198, 4.344, -9.34], [-8.19, 4.28, -9.231], [-8.356, 10.462, -9.197], [2.009, 3.266, -9.369], [-2.12, 2.977, -9.371], [-6.252, 9.145, -9.341], [-0.092, 5.801, -7.3], [-4.136, 5.812, -7.304], [-8.32, 5.818, -7.27], [-8.339, 11.824, -7.172], [-2.094, 7.437, -7.411], [-10.408, 7.452, -7.346], [-6.236, 7.398, -7.359], [-2.142, 1.444, -7.27], [-8.351, 4.429, -5.22], [-6.264, 8.96, -5.22], [-4.176, 4.429, -5.22], [-6.264, 3.055, -5.22], [-8.351, 10.334, -5.22], [2.088, 3.055, -5.22], [0.0, 4.429, -5.22], [-2.088, 3.055, -5.22], [-8.351, 5.803, -3.132], [-6.264, 7.381, -3.132], [-4.176, 5.803, -3.132], [-2.088, 7.381, -3.132], [-8.351, 11.708, -3.132], [-10.439, 7.381, -3.132], [0.0, 5.803, -3.132], [-2.088, 1.476, -3.132], [-8.351, 4.429, -1.044], [-6.264, 8.96, -1.044], [-4.176, 4.429, -1.044], [-6.264, 3.055, -1.044], [-8.351, 10.334, -1.044], [2.088, 3.055, -1.044], [0.0, 4.429, -1.044], [-2.088, 3.055, -1.044], [-8.351, 5.803, 1.044], [-6.264, 7.381, 1.044], [-4.176, 5.803, 1.044], [-2.088, 7.381, 1.044], [-8.351, 11.708, 1.044], [-10.439, 7.381, 1.044], [0.0, 5.803, 1.044], [-2.088, 1.476, 1.044], [-8.351, 4.429, 3.132], [-6.264, 8.96, 3.132], [-4.176, 4.429, 3.132], [-6.264, 3.055, 3.132], [-8.351, 10.334, 3.132], [2.088, 3.055, 3.132], [0.0, 4.429, 3.132], [-2.088, 3.055, 3.132], [-8.351, 5.803, 5.22], [-6.264, 7.381, 5.22], [-4.176, 5.803, 5.22], [-2.088, 7.381, 5.22], [-8.351, 11.708, 5.22], [-10.439, 7.381, 5.22], [0.0, 5.803, 5.22], [-2.088, 1.476, 5.22], [-8.327, 10.284, 7.229], [-8.34, 4.457, 7.264], [-4.155, 4.363, 7.252], [-0.027, 4.433, 7.301], [-10.45, 8.981, 7.304], [-6.212, 8.95, 7.298], [-2.119, 8.962, 7.331], [-2.089, 2.983, 7.387], [-8.35, 11.68, 9.238], [-8.291, 5.964, 9.234], [-0.162, 5.961, 9.247], [-4.067, 5.646, 9.335], [-10.457, 7.414, 9.382], [-6.087, 7.375, 9.369], [-2.04, 1.49, 9.596], [-2.184, 7.609, 9.618], [-8.227, 10.126, 11.195], [-4.546, 4.095, 11.323], [-6.013, 9.134, 11.356], [-8.266, 4.757, 11.39], [-0.977, 4.905, 11.435], [-10.149, 8.65, 11.71], [0.17, 7.408, 11.872], [-0.766, 2.256, 12.009], [-3.27, 6.378, 12.065], [1.027, 4.785, 12.951], [-9.093, 6.566, 12.997], [-2.684, 3.693, 13.073], [-8.365, 11.621, 13.096], [-2.045, 8.512, 13.145], [-5.556, 7.434, 13.128], [-4.274, 9.84, 13.748], [-4.916, 4.976, 13.792], [-7.709, 8.918, 13.795], [-1.349, 6.002, 13.913], [-11.204, 7.984, 13.95], [2.066, 7.044, 14.007], [-7.137, 6.329, 14.794], [-10.579, 5.36, 14.807], [-4.267, 2.425, 14.827], [-3.6, 7.322, 14.835], [-0.732, 3.484, 14.862], [2.707, 4.411, 14.891], [-6.491, 3.778, 15.682], [-2.972, 4.762, 15.687], [-5.782, 8.676, 15.68], [-9.246, 7.726, 15.701], [0.517, 5.767, 15.761], [-0.188, 0.868, 15.774], [-7.925, 10.051, 16.645], [-8.663, 5.106, 16.632], [1.126, 3.178, 16.654], [-1.681, 7.111, 16.623], [-2.366, 2.212, 16.638], [-5.181, 6.095, 16.606], [-7.335, 7.445, 17.498], [-3.865, 8.436, 17.519], [-10.789, 6.477, 17.523], [-1.057, 4.532, 17.542], [2.44, 5.508, 17.535], [-4.554, 3.536, 17.517], [-6.02, 9.787, 18.423], [-6.724, 4.865, 18.411], [-9.479, 8.816, 18.429], [0.256, 6.858, 18.424], [-0.43, 1.938, 18.437], [-3.244, 5.86, 18.413], [-8.171, 11.146, 19.34], [-8.89, 6.215, 19.334], [0.882, 4.258, 19.331], [-1.937, 8.17, 19.326], [-2.619, 3.266, 19.324], [-5.422, 7.183, 19.318], [-7.583, 8.557, 20.224], [-4.123, 9.529, 20.212], [-11.052, 7.581, 20.232], [-1.317, 5.604, 20.213], [2.178, 6.597, 20.213], [-4.809, 4.611, 20.212], [-6.985, 5.97, 21.144], [-3.522, 6.934, 21.166], [-6.27, 10.884, 21.175], [-0.678, 3.027, 21.136], [-9.726, 9.908, 21.155], [0.001, 7.928, 21.155]]}}], "notes_on_the_results": {"notes": ["at electron barriers under 0.19 eV the Fermi level is inside r²SCAN's own conduction band, whose electrons may hold the barrier up", "in 1 of its 2 cells the two crystals have mixed, so the interface isn't abrupt: the barrier there is that of the mixed layer found, and not of the contact's own crystal and face, and the interface energy includes the heat of that reaction, as far as this thin cell and short search let it go", "the search could add or remove atoms at the chemical potentials given, as if from a reservoir, and the interface energy includes what that gained; had the two crystals been their only source, with pure elements left over or the alloy's proportions shifted, the same cells would give 1.33 J/m², or less if those elements reacted in turn"]}, "run_times": ["structure search with the learned potential PET-MAD, 3 runs (176 to 186 atoms): 650 to 989 s each on 16 vCPUs (AMD EPYC, Intel Xeon).", "r²SCAN relaxation in our DFT code, 2 runs (176 to 186 atoms): 177 to 293 s each on 16 vCPUs (AMD EPYC).", "r²SCAN single point in our DFT code (176 atoms): 847 s on 16 vCPUs (AMD EPYC).", "r²SCAN single point in our DFT code (186 atoms): 158 s on 60 vCPUs (Intel Xeon)."]}